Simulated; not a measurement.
{"formula": "Ag2F3", "space_group": "P4mm", "property": "relaxed structure and formation energy", "method": {"name": "r²SCAN", "program": "dft", "known_error": "On oxides and halides in our tests, it missed measured formation enthalpies by 0.07 eV per atom and volumes by 1% on average. Its competing phases and elements may have used any of our builds. Put on one zero, their energies agreed within 0.13 meV per atom in nine of ten, but about one magnetic run in fifty ended in another state."}, "notes": ["The hull is built from a list of measured and predicted phases of these elements, in the same method. Most of those were relaxed by a learned potential and then loosely by DFT, which in a few left the potential's cell as it was.", "In our tests the cohesive energies of 22 transition metals missed by 0.4 eV per atom on average, and a compound carries its elements' errors in proportion.", "The states at the Fermi level are averaged over about 0.1 eV.", "A label such as Ag1 counts that element's sites, in the structure's order.", "The formation energy is relative to fcc Ag and F₂ molecules.", "Without a U, r²SCAN can turn an insulating oxide or halide with moments into a metal.", "r²SCAN can give a metal moments that are too large, or that the real one lacks, and can choose the wrong order."], "caution": "Some of these results are doubtful; see the notes after them.", "values": {"formation_energy_eV_per_atom": -1.16, "energy_above_hull_meV_per_atom": 107, "cohesive_energy_eV_per_atom": 2.83, "band_gap_eV": 0.0, "states_at_fermi_level_per_eV_per_atom": 0.24, "unenhanced_sommerfeld_coefficient_mJ_per_K2_per_mol_of_atoms": 0.57, "density_g_per_cm3": 5.58, "volume_Å3_per_atom": 16.23, "magnetic_order": "antiferromagnetic", "kind_of_order_is_decided_in_this_method": false, "net_moment_μB_per_formula_unit": 0.0, "dimensions_of_bonding": 3, "is_polar": true, "nearest_neighbours_Å": {"Ag–F": 2.09}, "neighbours": {"Ag1": "6 F (1 at 2.09, 1 at 2.10 and 4 at 2.21 Å) [AgF₆ octahedron, angles 86 to 94°]", "Ag2": "4 F at 2.47 Å [AgF₄, all to one side, with angles of 78 and 126°]", "F1": "2 Ag at 2.09 and 2.10 Å (180° apart)", "F2": "4 Ag (2 at 2.21 and 2 at 2.47 Å, the nearest two 172° apart)"}, "shortest_distances_of_other_pairs_Å": {"Ag–Ag": 3.36}, "lowest_mixture_of_other_formulas": [{"formula": "Ag3F4", "space_group": "I-42d", "share_of_atoms": 0.7, "formation_energy_eV_per_atom": -1.241, "structure_is_by_analogy": true}, {"formula": "AgF2", "space_group": "Pbca", "share_of_atoms": 0.3, "formation_energy_eV_per_atom": -1.328, "structure_is_from": "the Materials Project"}], "energy_above_that_mixture_meV_per_atom": 107}, "structure": {"cell": {"a": 4.4, "c": 4.191}, "sites": [["Ag", "1a", 0, 0, 0], ["Ag", "1b", 0.5, 0.5, 0.3036], ["F", "1a", 0, 0, 0.5015], ["F", "2c", 0.5, 0, 0.0355]], "relaxed_in": "r²SCAN", "before_relaxation": {"source": "a calculated one from the Open Quantum Materials Database", "space_group": "P4mm", "cell": {"a": 4.221, "c": 4.35}, "sites": [["Ag", "1a", 0, 0, 0], ["Ag", "1b", 0.5, 0.5, 0.4013], ["F", "1a", 0, 0, 0.5027], ["F", "2c", 0.5, 0, 0.038]]}}, "notes_on_the_results": {"notes": ["DFT reaches this structure both by itself and after a learned potential has taken the relaxation's first steps. No distortion of lower symmetry was looked for, except any that an order of spins or orbitals brings, so the crystal may be unstable against one.", "The crystal's relaxation moved far from the starting structure.", "Through its 6 F, Ag1 shares edges with 4 Ag, and corners with 6 Ag (Ag–F–Ag 172 to 180°). Through its 4 F, Ag2 shares edges with 4 Ag, and corners with 4 Ag (Ag–F–Ag 126°).", "Another structure of this formula, one from the Materials Project in space group R-3c, lies 53 meV per atom below the crystal. That structure has a formation energy of −1.213 eV per atom and 15.2 Å³ per atom, and is listed with 10 atoms in its primitive cell. On its own mesh of k-points, that structure's gap is zero in r²SCAN (a full calculation may find another magnetic order, and a gap that differs by about 1 eV).", "The magnetic order is undecided, since the lowest states are too close to rank with confidence.", "Its electrons could fill whole bands, but these overlap the next by at least 1.54 eV."]}, "run_times": {"relaxation_and_ground_state": ["The learned potential PET-MAD, first guess at the structure, which DFT may not use (5 atoms): 8 s on 4 vCPUs (AMD EPYC).", "r²SCAN single point, 11 runs: from 6 s (5 atoms, 250 k-points, light settings) to 26 s (10 atoms, 128 k-points, spin-polarised, light settings) on 4 vCPUs (Intel Xeon), summing to 2.1 min.", "r²SCAN relaxation, 5 runs (5 atoms): from 20 s (432 k-points, 6 steps) to 29 s (192 k-points, spin-polarised, 7 steps) on 4 vCPUs (Intel Xeon), summing to 2.0 min.", "r²SCAN relaxation, 4 runs (spin-polarised): from 24 s (10 atoms, 512 k-points, 4 steps) to 40 s (10 atoms, 216 k-points, 6 steps) on 16 vCPUs (Intel Xeon), summing to 2.0 min.", "r²SCAN single point with band energies (10 atoms, 512 k-points, bands at 144 k-points, spin-polarised): 22 s on 16 vCPUs (Intel Xeon).", "Together these used 56 vCPU-minutes."]}}